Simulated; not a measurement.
{"formula": "Na4Pu3HfTe8", "space_group": "R-3m", "property": "plasma frequency and Fermi velocity", "method": {"name": "r²SCAN+rVV10", "program": "The DFT code and BoltzTraP2 26.3.1", "known_error": "In our tests on 28 metals, its plasma frequencies missed the measured ones by 13% in the median and were mostly too high, most of all in the magnets Fe and FeSn, at 1.7 and 2.6 times the measured."}, "notes": ["BoltzTraP2 interpolated the bands from 891 irreducible k-points. The sums over the Fermi surface are at 300 K, without spin–orbit coupling. The plasma frequency is Drude's, unscreened. All electrons are taken to have one mean free path λ, which isn't calculated. Correlations that make electrons heavier are left out.", "In reality an actinide's 5f bands are much changed by spin–orbit coupling and by correlation, which are left out, so these figures are only a rough guide wherever those bands reach the Fermi level.", "These are the figures of the magnetic order that is given, and can change much with that order.", "The remaining notes are on the crystal's structure and ground state.", "A partly filled 5f shell has several states in r²SCAN, and a calculation can end in one that is up to 0.1 eV per atom above the lowest, with another gap and another ranking of the magnetic orders. In our tests, r²SCAN's volumes for metals with moments on plutonium ran from 6% too small to 10% too large.", "The ground state's moments on plutonium are the spins alone, without the orbital moments that spin–orbit coupling brings. The real moments on plutonium, and their order, may be quite different, and in many such metals they vanish.", "r²SCAN+rVV10 can give a metal moments that are too large, or that the real one lacks, and can choose the wrong order."], "caution": "The crystal's structure or ground state is in some doubt; see the notes after the results.", "values": {"plasma_frequency_eV": 0.45, "rms_fermi_velocity_1e5_m_per_s": 0.67, "resistivity_times_mean_free_path_1e-16_ohm_m2": 197, "lowest_plasma_frequency_eV": 0.2, "highest_plasma_frequency_eV": 0.53, "resistivity_times_mean_free_path_along_best_axis_1e-16_ohm_m2": 141, "resistivity_times_mean_free_path_along_worst_axis_1e-16_ohm_m2": 955, "spin_polarisation_of_current_percent": 100}, "structure": {"cell": {"a": 8.873, "c": 22.134}, "sites": [["Na", "3a", 0, 0, 0], ["Na", "9e", 0.5, 0, 0], ["Pu", "9d", 0.5, 0, 0.5], ["Hf", "3b", 0, 0, 0.5], ["Te", "6c", 0, 0, 0.2486], ["Te", "18h", 0.1555, 0.8445, 0.5771]], "relaxed_in": "r²SCAN+rVV10", "starting_structure": "a calculated one from the Alexandria database"}, "ground_state": {"method": "r²SCAN+rVV10", "program": "dft", "energy_above_hull_meV_per_atom": 6, "magnetic_order": "ferromagnetic", "kind_of_order_is_decided_in_this_method": false}, "notes_on_the_results": {"notes": ["The plasma frequency is 0.53 eV in the ab plane and 0.20 along c, with a root mean square of 0.45.", "The resistivity times λ is 141 × 10⁻¹⁶ Ω m² in the ab plane and 955 along c, with a harmonic mean of 197.", "The mean plasma frequency is 0.45 eV for the majority spin and 0.00 eV for the minority spin, which add in squares. In these sums the two spins have 0.54 and 0.00 states per eV and atom. With one relaxation time, the current's spin polarisation is 100%, in favour of the majority spin.", "The remaining notes are on the crystal's structure and ground state.", "The magnetic order is undecided, since the lowest states are too close to rank with confidence.", "The ground state's Fermi level lies about 0.1 eV above a gap of about 0.4 eV, with 1 electron between them for every 16 atoms. DFT can miss strong correlation in the 5f bands of plutonium, so the real states at the Fermi level may be quite different.", "Spin–orbit coupling takes the ground state's density of states at the Fermi level from 0.53 to 0.90 per eV per atom. So large a change may come from a sharp peak, and is then unreliable."]}, "run_times": {"this_property": ["r²SCAN+rVV10 single point with band energies, 11 runs (16 atoms, 8×8×8 k-mesh, spin-polarised): from 5.5 min (bands at 49 k-points) to 16 min (bands at 320 k-points) on 16 vCPUs (Intel Xeon), summing to 1.9 h.", "BoltzTraP2, band interpolation and Boltzmann transport, 5 runs (16 atoms): from 3 s (14 bands, 28 irreducible k-points) to 13 s (14 bands, 891 irreducible k-points) on 4 vCPUs (AMD EPYC), summing to 30 s.", "Together these used 30 vCPU-hours."]}}